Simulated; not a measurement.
{"formula": "Na6(PO4)2·H2O", "space_group": "C2/c", "property": "refractive index and optical absorption", "method": {"name": "r²SCAN by independent particles, moved to HSE06's gap, without excitons, local fields, phonons or spin–orbit coupling", "program": "dft", "known_error": "In our tests on 54 crystals with direct gaps over 1.2 eV, it missed the refractive index measured below the gap by 3% on average, while Abbe numbers were about a quarter too high, and absorption near the edge was often only half the measured."}, "notes": ["The onsets share the error of HSE06's gap. In our tests on 19 crystals other than halides to which it gave over 6 eV, HSE06 missed the measured gap, mostly an edge of absorption, by 0.65 eV on average, and was usually too narrow.", "The remaining notes are on the crystal's structure and ground state.", "The gap in r²SCAN is typically 20 to 30% too narrow, by our tests."], "values": {"refractive_index_at_long_wavelengths": 1.52, "electronic_permittivity": 2.31, "refractive_index_at_589_nm": 1.53, "refractive_index_at_589_nm_by_polarisation": {"at 18° from c": 1.52, "along b": 1.53, "at 31° from a": 1.54}, "birefringence_at_long_wavelengths": 0.02, "birefringence_at_589_nm": 0.02, "abbe_number": 75, "onset_of_direct_absorption_at_1_per_μm_eV": 7.49, "onset_above_band_gap_eV": 1.03, "onset_of_direct_absorption_at_10_per_μm_eV": 8.05, "direct_absorption_at_589_nm_per_μm": 0, "efficiency_of_an_ideal_solar_cell_0.5_μm_thick_by_direct_absorption_percent": 0.0}, "measured": ["Measured on Na6(PO4)2(H2O)1 (phase not stated): refractive index 1.525 (at 589 nm, along c).", "Measured on Na6(PO4)2(H2O)1 (phase not stated): refractive index 1.499 (at 589 nm, in the basal plane)."], "structure": {"cell": {"a": 9.544, "b": 5.396, "c": 16.846, "beta": 102.96}, "sites": [["Na", "8f", -0.0011, 0.0948, 0.0983], ["Na", "8f", 0.1485, 0.3316, 0.7845], ["Na", "8f", 0.1837, 0.4731, 0.952], ["H", "8f", 0.0834, 0.1513, 0.2717], ["P", "8f", 0.1576, 0.3872, 0.6132], ["O", "4e", 0, 0.0425, 0.25], ["O", "8f", 0.0314, 0.4785, 0.6487], ["O", "8f", 0.1015, 0.2332, 0.5351], ["O", "8f", 0.2454, 0.3884, 0.0936], ["O", "8f", 0.2428, 0.2819, 0.3238]], "relaxed_in": "r²SCAN", "starting_structure": "a measured one from the Crystallography Open Database"}, "ground_state": {"method": "r²SCAN", "program": "dft", "energy_above_hull_meV_per_atom": 0, "magnetic_order": "none"}, "notes_on_the_results": {"notes": ["Every transition is moved up by 1.08 eV, which makes the least direct gap 6.46 eV, as in HSE06. That is also its band gap.", "The transition across r²SCAN's least direct gap, at Γ, is forbidden or nearly so: its Kane energy 2|p|²/m is under 0.01 eV. The first transition at that point whose mean Kane energy is 1 eV or more lies 1.19 eV higher.", "Direct absorption that is under 1 per μm, but can still matter in a thick piece, begins at the least direct gap of 6.46 eV.", "Some polarisation reaches 1 per μm at 7.31 eV, and at 7.67 eV all of them do, a spread of 0.36 eV.", "Up to 13 eV, the mean ε₂, smoothed, has a peak of 2.6 at 10.9 eV."]}, "run_times": {"this_property": ["HSE06 single point with band energies (38 atoms, 15 k-points, bands at 2 k-points): 2.4 min on 16 vCPUs (Intel Xeon).", "r²SCAN single point with independent-particle optics, 2 runs (38 atoms, 48 k-points): 19 s (1 k-point for the optics, 65 empty bands) and 6.7 min (99 empty bands) on 16 vCPUs.", "Together these used 2.5 vCPU-hours."]}}